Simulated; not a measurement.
{"formula": "Li2MnVF6", "space_group": "R3", "property": "magnetic ground state among collinear orders", "method": {"name": "r²SCAN+U (U = 1.7 eV on Mn and 1 eV on V)", "program": "dft", "known_error": "On oxides and halides with a U in our tests, it told rightly whether a magnet has a net moment or is an antiferromagnet in 158 of 184, missed measured ordered moments by 0.3 μB on average, and gave an order to 10 of 11 that really have none. Its competing phases and elements may have used any of our builds. Put on one zero, their energies agreed within 0.13 meV per atom in nine of ten, but about one magnetic run in fifty ended in another state."}, "notes": ["The moments are spins alone, and a site's is that within a sphere whose radius is about 0.4 of its atom's shortest bond.", "In our tests on five chlorides and bromides, the gap in r²SCAN with a U was up to 1.5 eV too narrow. We have tested no fluoride, whose gap may be several eV too narrow."], "caution": "Some of these results are doubtful; see the notes after them.", "structure": {"cell": {"a": 5.191, "c": 14.132}, "sites": [["Li", "3a", 0, 0, 0], ["Li", "3a", 0, 0, 0.4919], ["Mn", "3a", 0, 0, 0.2072], ["V", "3a", 0, 0, 0.7015], ["F", "9b", 0.011, 0.316, 0.1063], ["F", "9b", 0.0161, 0.6989, 0.6079]], "relaxed_in": "r²SCAN+U (U = 1.7 eV on Mn and 1 eV on V)", "starting_structure": "a calculated one from the Alexandria database"}, "values": {"magnetic_order": "ferrimagnetic", "kind_of_order_is_decided_in_this_method": true, "net_moment_μB_per_formula_unit": 2.0, "magnetisation_T": 0.21, "site_moments_μB": {"Mn": 4.23, "V": -2.27}, "list_of_orders": [{"order": "the ground state's order (spins opposed in all of the Mn–V pairs at 3.76 Å and all at 3.86 Å)", "energy_meV_per_magnetic_atom": -9.1}, {"order": "spins opposed in 2/3 of the Mn–V pairs at 3.76 Å and 2/3 at 3.86 Å", "energy_meV_per_magnetic_atom": -6.1}, {"order": "spins opposed in all of the Mn–V pairs at 3.76 Å and none at 3.86 Å", "energy_meV_per_magnetic_atom": -5.2}, {"order": "spins opposed in 2/3 of the Mn–V pairs at 3.76 Å and 1/3 at 3.86 Å", "energy_meV_per_magnetic_atom": -4.8}, {"order": "parallel spins", "energy_meV_per_magnetic_atom": 0}]}, "ground_state": {"method": "r²SCAN+U", "program": "dft", "energy_above_hull_meV_per_atom": 23}, "notes_on_the_results": {"notes": ["By their coarse meshes of k-points, the list's energies can be several meV off.", "Spins are opposed in all of the Mn–V pairs at 3.76 Å and in all at 3.86 Å.", "This is the lowest state found from eight collinear starts. The list's distances and energies, per Mn or V atom, are from rougher runs with fewer k-points, on the structure relaxed from parallel spins. With the full k-points, and relaxed only where that promised a gain, this state lies 9.1 meV per Mn or V atom below parallel spins. Relaxing this order promised next to no gain, so its structure is the one to which the parallel start relaxed. The list leaves out further states, from −4.4 up."]}}